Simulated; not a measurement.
{"material": "TaV₂ on GaN(10-10)", "family": "contacts to nitride semiconductors", "design": {"semiconductor": "GaN", "face": "(10-10)", "contact": "TaV2"}, "name": "TaV₂ on GaN(10-10)", "semiconductor": "GaN", "semiconductor_face": "(10-10)", "contact": "TaV2", "contact_structure": "relaxed from COD 1527465", "contact_space_group": "Fd-3m", "spin": "none, so any magnetic order is left out", "terminating_element": null, "segregated_element": null, "method": "Periodic cells of alternating semiconductor and contact, each with two interfaces and its own orientation of the contact, which takes the strain. The learned potential PET-MAD chose each cell's endings and arrangement. Our DFT code then relaxed all but the semiconductor's middle in r²SCAN (PAW, 480 eV). A barrier joins r²SCAN's Fermi level to the bulk's HSE06 band edges through the electrostatic potential in that middle, with spin–orbit coupling in the valence edge. It and the interface energy are means of the cell's two interfaces. The interface energy is against the bulk semiconductor and the strained contact, whose strain energy is the learned potential's, at the chemical potentials given, which are in the middle of any range that is left free, and against the pure element for any added atoms. That with no reservoir has each cell at the potentials that favour it least, of those that the two crystals allow. A relaxation has settled once its forces are under 0.12 eV/Å and the next step promises under 0.03 eV, or once they are under 0.35 eV/Å and two steps have gained under 0.03 eV.", "check_against_measurements": {"summary": "This method failed its comparison with measurements on such contacts. Against published electron barriers of 13 contacts on GaN and AlN, it was 1.16 eV off (root mean square), though studies of n-type and p-type layers differ by more than that among themselves. Within one study, the difference between two contacts was 1.00 eV off, which is worse than the 0.42 eV of predicting none. AlGaN₂, BN, most compounds and interface energies are unchecked. That comparison came before the search was made to favour stoichiometric faces, and a rerun of most of its cases was still worse than predicting none. The calculated gaps of GaN and AlN are 3.15 and 5.61 eV, against a measured 3.43 (Liu et al., MRS Proceedings) and 6.02 (Physical Review B 82, 075208, 2010). So these values are this method's, and aren't known to be a real contact's.", "properties": {}}, "notes": ["every interface is clean and at 0 K; the search lets the outer 3 to 4 Å of each crystal mix, which for a reactive metal can take up most or all of the contact, as that may be only 11 Å thick", "the search is short and can miss the lowest arrangement, and the barriers have no image lowering or band bending", "the k-mesh is shifted to leave out the zone's centre, so states at a band's very edge aren't sampled; a negative barrier means that the Fermi level lies in the band, and its size is rough", "VASP supplied the band edges' small steps from the k-mesh to the true extrema, and the spin–orbit shift", "in choosing the cells, any more or less N than a stoichiometric face has was priced at whichever end of the semiconductor's range of chemical potentials favours it least"], "caution": "Some of these results are doubtful; see the notes after them.", "electron_barrier_eV": 0.84, "hole_barrier_eV": 2.31, "hse06_band_gap_eV": 3.15, "interface_energy_J_per_m2": -0.03, "interface_energy_with_no_reservoir_J_per_m2": 0.54, "values_are": "means over the cells", "cells_without_a_result": 0, "barrier_standard_error_eV": 0.27, "barrier_standard_error_is": "from the 0.27 eV by which such a contact's cells usually scatter", "chemical_potentials_against_the_elements_eV": {"Ga": -0.65, "N": -0.65, "Ta": -0.18, "V": -0.09}, "cells": [{"contact_face": "(100)", "contact_strains_percent": [3.5, -4.7], "area_angstrom2": 49.7, "formula": "Ga38N43Ta16V29", "electron_barrier_eV": 0.84, "hole_barrier_eV": 2.31, "interface_energy_J_per_m2": -0.03, "rough_electron_barriers_at_the_semiconductors_upper_and_lower_faces_from_the_field_in_its_middle_eV": [0.9, 0.78], "k_mesh": [6, 4, 1], "largest_force_eV_per_angstrom": 0.117, "relaxation_settled": true, "thickest_mixed_layer_angstrom": 0.8, "contact_atoms": 45, "contact_atoms_over_3.6_angstrom_from_the_semiconductors": 21, "structure_from_the_learned_potential": {"lattice_angstrom": [[0.0, 5.194, 0.0], [-9.565, 0.0, 0.0], [3.421, -0.107, 31.892]], "species": ["V", "V", "V", "V", "Ta", "Ta", "V", "V", "V", "N", "N", "N", "N", "Ta", "Ta", "Ga", "Ga", "Ga", "Ga", "N", "N", "N", "N", "N", "N", "Ga", "Ga", "Ga", "Ga", "N", "Ga", "N", "Ga", "N", "Ga", "N", "Ga", "N", "Ga", "N", "Ga", "N", "Ga", "N", "Ga", "N", "Ga", "N", "Ga", "N", "Ga", "N", "Ga", "N", "Ga", "N", "Ga", "N", "Ga", "N", "Ga", "N", "Ga", "N", "Ga", "N", "Ga", "N", "Ga", "N", "Ga", "N", "Ga", "N", "Ga", "N", "Ga", "Ga", "Ga", "N", "N", "N", "N", "N", "Ga", "N", "Ga", "Ga", "V", "V", "Ga", "N", "N", "N", "Ta", "Ta", "V", "V", "V", "V", "Ta", "Ta", "V", "V", "V", "V", "Ta", "Ta", "V", "V", "V", "V", "Ta", "Ta", "V", "V", "V", "V", "Ta", "Ta", "V", "V", "V", "V", "Ta", "Ta"], "cartesian_positions_angstrom": [[-6.776, 2.829, -12.068], [-9.166, 2.831, -12.066], [-4.335, 2.793, -11.729], [-2.054, 2.796, -11.726], [-5.688, 0.159, -11.152], [-0.695, 0.161, -11.151], [-7.972, 1.55, -10.356], [-3.191, 5.226, -10.205], [-7.973, 4.253, -10.059], [-4.536, 3.885, -10.031], [-1.844, 3.889, -10.032], [-6.574, 0.635, -9.259], [-9.375, 0.641, -9.259], [-5.941, 2.672, -9.27], [-0.442, 2.673, -9.268], [-3.192, 2.312, -9.076], [-3.19, 5.21, -7.466], [-6.384, 5.236, -7.38], [-9.559, 5.239, -7.379], [-6.356, 3.257, -7.363], [-0.021, 3.26, -7.364], [-3.189, 3.243, -7.316], [-1.591, 0.638, -6.464], [-4.788, 0.639, -6.465], [-7.971, 0.649, -6.45], [-7.972, 2.602, -6.454], [-1.621, 2.59, -6.385], [-4.756, 2.591, -6.384], [-4.783, 0.004, -4.595], [-4.784, 3.245, -4.588], [-1.593, 0.004, -4.595], [-1.594, 3.244, -4.589], [-7.971, 0.003, -4.59], [-7.972, 3.237, -4.626], [-6.377, 2.599, -3.682], [-6.377, 0.642, -3.682], [-3.188, 2.599, -3.682], [-3.188, 0.642, -3.682], [0.0, 2.599, -3.682], [0.0, 0.642, -3.682], [-3.188, 0.002, -1.841], [-3.188, 3.239, -1.841], [0.0, 0.002, -1.841], [0.0, 3.239, -1.841], [-6.377, 0.002, -1.841], [-6.377, 3.239, -1.841], [-4.783, 2.599, -0.92], [-4.783, 0.642, -0.92], [-1.594, 2.599, -0.92], [-1.594, 0.642, -0.92], [-7.971, 2.599, -0.92], [-7.971, 0.642, -0.92], [-1.594, 0.002, 0.92], [-1.594, 3.239, 0.92], [-7.971, 0.002, 0.92], [-7.971, 3.239, 0.92], [-4.783, 0.002, 0.92], [-4.783, 3.239, 0.92], [-3.188, 2.599, 1.841], [-3.188, 0.642, 1.841], [0.0, 2.599, 1.841], [0.0, 0.642, 1.841], [-6.377, 2.599, 1.841], [-6.377, 0.642, 1.841], [0.0, 0.002, 3.682], [0.0, 3.239, 3.682], [-6.377, 0.002, 3.682], [-6.377, 3.239, 3.682], [-3.188, 0.002, 3.682], [-3.188, 3.239, 3.682], [-1.586, 2.594, 4.59], [-1.594, 0.638, 4.608], [-7.978, 2.601, 4.588], [-7.979, 0.649, 4.593], [-4.782, 2.602, 4.598], [-4.777, 0.645, 4.592], [-4.771, 5.192, 6.387], [-8.018, 5.214, 6.417], [-1.567, 5.188, 6.433], [-1.582, 3.237, 6.428], [-7.985, 3.271, 6.439], [-4.78, 3.245, 6.514], [-6.392, 0.68, 7.214], [-3.179, 0.622, 7.34], [-6.44, 2.644, 7.332], [-0.002, 0.682, 7.369], [-3.119, 2.575, 7.37], [-0.006, 2.685, 7.489], [-6.072, 0.703, 9.056], [-3.515, 5.097, 9.09], [-0.116, 5.152, 9.2], [-2.883, 3.131, 9.252], [-6.875, 2.462, 9.462], [-5.183, 4.513, 9.866], [-4.618, 2.625, 10.2], [-9.206, 2.688, 10.277], [-6.939, 4.084, 10.758], [-2.118, 1.386, 10.682], [-2.03, 4.009, 10.83], [-7.055, 1.421, 11.164], [-4.564, 0.12, 11.822], [-9.326, 0.102, 11.917], [-1.001, 2.688, 12.716], [-5.747, 2.744, 12.82], [-3.337, 2.7, 12.697], [-8.132, 2.752, 12.816], [-2.151, 0.111, 13.586], [-6.941, 0.116, 13.685], [-9.345, 4.008, 14.562], [-4.54, 4.015, 14.512], [-9.349, 1.408, 14.568], [-4.54, 1.404, 14.52], [-2.156, 2.708, 15.399], [-6.95, 2.715, 15.447], [-8.146, 0.114, 16.364], [-3.343, 0.112, 16.293], [-0.971, 0.114, 16.342], [-5.75, 0.112, 16.319], [-9.34, 2.716, 17.289], [-4.546, 2.713, 17.2], [-6.955, 1.416, 18.114], [-2.152, 1.414, 18.099], [-6.954, 3.992, 18.141], [-2.151, 3.991, 18.124], [-9.339, 0.128, 18.954], [-4.549, 0.118, 18.942]]}, "structure_relaxed_in_r2scan": {"lattice_angstrom": [[0.0, 5.194, 0.0], [-9.565, 0.0, 0.0], [3.397, -0.182, 31.89]], "species": ["V", "V", "V", "V", "Ta", "Ta", "V", "V", "V", "N", "N", "N", "N", "Ta", "Ta", "Ga", "Ga", "Ga", "Ga", "N", "N", "N", "N", "N", "N", "Ga", "Ga", "Ga", "Ga", "N", "Ga", "N", "Ga", "N", "Ga", "N", "Ga", "N", "Ga", "N", "Ga", "N", "Ga", "N", "Ga", "N", "Ga", "N", "Ga", "N", "Ga", "N", "Ga", "N", "Ga", "N", "Ga", "N", "Ga", "N", "Ga", "N", "Ga", "N", "Ga", "N", "Ga", "N", "Ga", "N", "Ga", "N", "Ga", "N", "Ga", "N", "Ga", "Ga", "Ga", "N", "N", "N", "N", "N", "Ga", "N", "Ga", "Ga", "V", "V", "Ga", "N", "N", "N", "Ta", "Ta", "V", "V", "V", "V", "Ta", "Ta", "V", "V", "V", "V", "Ta", "Ta", "V", "V", "V", "V", "Ta", "Ta", "V", "V", "V", "V", "Ta", "Ta", "V", "V", "V", "V", "Ta", "Ta"], "cartesian_positions_angstrom": [[-6.767, 2.911, -12.042], [-9.179, 2.912, -12.036], [-4.285, 2.874, -11.726], [-2.097, 2.872, -11.717], [-5.687, 0.259, -11.152], [-0.694, 0.258, -11.147], [-7.972, 1.604, -10.36], [-3.192, 5.205, -10.177], [-7.973, 4.268, -10.1], [-4.565, 4.013, -9.979], [-1.818, 4.013, -9.973], [-6.6, 0.713, -9.244], [-9.343, 0.712, -9.242], [-5.941, 2.758, -9.278], [-0.436, 2.758, -9.277], [-3.189, 2.244, -9.069], [-3.188, 5.21, -7.485], [-6.394, 5.254, -7.389], [-9.548, 5.254, -7.388], [-6.347, 3.277, -7.321], [-0.029, 3.277, -7.32], [-3.188, 3.229, -7.333], [-1.588, 0.641, -6.458], [-4.789, 0.641, -6.458], [-7.971, 0.672, -6.436], [-7.971, 2.624, -6.458], [-1.622, 2.596, -6.392], [-4.754, 2.596, -6.393], [-4.783, 0.004, -4.611], [-4.781, 3.245, -4.579], [-1.594, 0.004, -4.611], [-1.596, 3.245, -4.579], [-7.971, 0.008, -4.6], [-7.971, 3.245, -4.605], [-6.377, 2.599, -3.682], [-6.377, 0.642, -3.682], [-3.188, 2.599, -3.682], [-3.188, 0.642, -3.682], [0.0, 2.599, -3.682], [0.0, 0.642, -3.682], [-3.188, 0.002, -1.841], [-3.188, 3.239, -1.841], [0.0, 0.002, -1.841], [0.0, 3.239, -1.841], [-6.377, 0.002, -1.841], [-6.377, 3.239, -1.841], [-4.783, 2.599, -0.92], [-4.783, 0.642, -0.92], [-1.594, 2.599, -0.92], [-1.594, 0.642, -0.92], [-7.971, 2.599, -0.92], [-7.971, 0.642, -0.92], [-1.594, 0.002, 0.92], [-1.594, 3.239, 0.92], [-7.971, 0.002, 0.92], [-7.971, 3.239, 0.92], [-4.783, 0.002, 0.92], [-4.783, 3.239, 0.92], [-3.188, 2.599, 1.841], [-3.188, 0.642, 1.841], [0.0, 2.599, 1.841], [0.0, 0.642, 1.841], [-6.377, 2.599, 1.841], [-6.377, 0.642, 1.841], [0.0, 0.002, 3.682], [0.0, 3.239, 3.682], [-6.377, 0.002, 3.682], [-6.377, 3.239, 3.682], [-3.188, 0.002, 3.682], [-3.188, 3.239, 3.682], [-1.581, 2.593, 4.611], [-1.594, 0.638, 4.605], [-7.982, 2.598, 4.606], [-7.979, 0.648, 4.577], [-4.782, 2.606, 4.602], [-4.777, 0.652, 4.574], [-4.776, 5.201, 6.384], [-8.032, 5.204, 6.414], [-1.555, 5.182, 6.45], [-1.567, 3.237, 6.438], [-7.998, 3.264, 6.439], [-4.773, 3.253, 6.489], [-6.403, 0.684, 7.182], [-3.18, 0.638, 7.324], [-6.436, 2.653, 7.32], [0.004, 0.658, 7.37], [-3.122, 2.586, 7.357], [-0.008, 2.671, 7.563], [-6.097, 0.731, 9.045], [-3.582, 5.152, 9.081], [-0.018, 5.238, 9.252], [-2.916, 3.223, 9.209], [-6.832, 2.536, 9.441], [-5.239, 4.578, 9.891], [-4.632, 2.686, 10.179], [-9.248, 2.711, 10.324], [-6.97, 4.055, 10.831], [-2.137, 1.393, 10.755], [-2.039, 4.034, 10.787], [-7.084, 1.423, 11.083], [-4.562, 0.17, 11.828], [-9.367, 0.101, 11.947], [-1.019, 2.706, 12.714], [-5.75, 2.748, 12.779], [-3.347, 2.726, 12.674], [-8.145, 2.746, 12.811], [-2.175, 0.12, 13.588], [-6.969, 0.115, 13.649], [-9.366, 4.022, 14.567], [-4.566, 4.03, 14.492], [-9.373, 1.414, 14.568], [-4.566, 1.418, 14.505], [-2.179, 2.715, 15.423], [-6.974, 2.715, 15.459], [-8.15, 0.117, 16.38], [-3.385, 0.118, 16.284], [-1.007, 0.117, 16.358], [-5.767, 0.122, 16.314], [-9.366, 2.708, 17.303], [-4.571, 2.716, 17.194], [-6.979, 1.431, 18.135], [-2.174, 1.425, 18.122], [-6.981, 4.002, 18.141], [-2.171, 4.003, 18.133], [-9.361, 0.113, 18.988], [-4.574, 0.124, 18.964]]}}], "notes_on_the_results": {"notes": ["in cell 1 the two interfaces together hold much more N than the semiconductor's formula gives, as the search could add and remove atoms; a real contact with less N to draw on could have another barrier", "a negative interface energy may mean that the two crystals gain by reacting, or may come from where a free chemical potential was put in its range. The barrier is that of the arrangements found, and another search could give a different one", "the search could add or remove atoms at the chemical potentials given, as if from a reservoir, and the interface energy includes what that gained; had the two crystals been their only source, with pure elements left over, the same cells would give 0.54 J/m², or less if those elements reacted in turn"]}, "run_times": ["structure search with the learned potential PET-MAD (126 atoms): 807 s on 16 vCPUs (AMD EPYC).", "r²SCAN relaxation in our DFT code (126 atoms): 270 s on 16 vCPUs (AMD EPYC).", "r²SCAN single point in our DFT code (126 atoms): 1,193 s on 16 vCPUs (Intel Xeon)."]}